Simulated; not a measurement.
{"formula": "OsAs2", "space_group": "Pnnm", "property": "Bader charges", "method": {"name": "r²SCAN, with Bader's analysis of the density", "program": "our DFT code", "known_error": "In our tests on over 100 crystals, our DFT code's and VASP's mean charges of an element differed by 0.01 e in the median, and by about 0.3 e at most, in perchlorates, where our DFT code's match a calculation with all the electrons."}, "notes": ["A Bader charge is not an oxidation state: in a salt it's usually smaller, and in an alloy it also counts how the atoms share the space.", "Our own script averages the atoms' charges, and gives any maximum of the density on a bond between two like atoms of a non-metal or metalloid to those atoms.", "The values leave out spin–orbit coupling."], "values": {"mean_charges_e": {"Os": -0.03, "As": 0.02}, "mean_basin_volumes_Å3": {"Os": 17.2, "As": 17.0}}, "structure": {"cell": {"a": 5.42, "b": 6.208, "c": 3.041}, "sites": [["Os", "2a", 0, 0, 0], ["As", "4g", 0.171, 0.3664, 0]], "relaxed_in": "r²SCAN", "starting_structure": "a measured one from the Crystallography Open Database"}, "ground_state": {"method": "r²SCAN", "program": "our DFT code", "energy_above_hull_meV_per_atom": 0, "magnetic_order": "none"}, "notes_on_the_results": {"notes": ["The remaining notes are on the crystal's structure and ground state.", "At its size, the gap in r²SCAN is typically 20 to 40% too narrow, by our tests, and can be under half the real one."]}, "run_times": {"this_property": ["Our DFT code, r²SCAN single point with Bader charges (6 atoms, 360 k-points): 24 s on 4 vCPUs (AMD EPYC)."]}}